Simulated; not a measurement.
{"formula": "CePtSi", "space_group": "I4_1md", "property": "altermagnetism and spin splitting", "method": {"name": "r²SCAN", "program": "dft", "known_error": "Its classing of a given order agreed with a second analysis for all 137 antiferromagnets in our tests, so it is as sure as the calculated order and structure."}, "notes": ["In the calculated order, spins are opposed in half of the Ce–Ce pairs at 4.20 Å and in 2/3 at 5.94 Å. The real crystal's pattern can be another.", "The values leave out spin–orbit coupling.", "The remaining notes are on the crystal's structure and ground state.", "r²SCAN leaves the 4f electron of trivalent Ce at the Fermi level, which can make an insulator a metal. A partly filled 4f shell has several states in r²SCAN, and a calculation can end in one that is up to 0.1 eV per atom above the lowest.", "r²SCAN can give a metal moments that are too large, or that the real one lacks, and can choose the wrong order."], "caution": "The crystal's structure or ground state is in some doubt; see the notes after the results.", "values": {"is_altermagnet": false, "largest_spin_moment_within_a_sphere_μB": 0.86, "best_other_order_less_best_altermagnet_meV_per_magnetic_atom": -22}, "structure": {"cell": {"a": 4.195, "c": 14.569}, "sites": [["Ce", "4a", 0, 0, 0], ["Pt", "4a", 0, 0, 0.4127], ["Si", "4a", 0, 0, 0.5799]], "relaxed_in": "r²SCAN", "starting_structure": "a calculated one from the Materials Project"}, "ground_state": {"method": "r²SCAN", "program": "dft", "energy_above_hull_meV_per_atom": 0, "magnetic_order": "antiferromagnetic", "kind_of_order_is_decided_in_this_method": false}, "notes_on_the_results": {"notes": ["It isn't an altermagnet, since a translation takes one spin's atoms to the other's, which makes the two spins' bands the same at every k-point. Of the orders that were searched, the best altermagnet lies 22 meV per Ce higher. That compares the best order of each sort on the structure and k-points of the search's rougher runs, and so leaves out what each gains by relaxing. The two oppose about the same shares of the near pairs of spins, so a list of orders by those shares may show them as one.", "The remaining notes are on the crystal's structure and ground state.", "The magnetic order is undecided, since the lowest states are too close to rank with confidence."]}}